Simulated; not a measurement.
{"formula": "Ca2Mg2Bi3", "space_group": "C2/m", "property": "orbital make-up of the electronic states", "method": {"name": "r²SCAN+rVV10, with Löwdin's projections of the states", "program": "our DFT code", "known_error": "In our tests on 61 crystals, our DFT code and VASP agreed within 0.05 eV on a centre and 1 point on a share nine times in ten, but another choice of orbitals often changes a share by 10 to 60% of itself, and typically moves a centre by 0.1 eV, or by 0.3 for an early metal's d and 0.7 for a metal's p."}, "notes": ["Our DFT code projects the states on free atoms' orbitals, made orthogonal by Löwdin's method, and our own script averages over energy, so counts and shares are approximate.", "A shell's centre is the mean energy of the middle 80% of its filled states, over all its element's atoms, and its marks are the means around their 10% and 90% points. Its count includes its share of the bonds, so a formally empty shell has one too.", "Energies are from the valence-band top, and states are counted down to −17 eV. A shell may have gaps between its marks, so its centre is a mean and needn't be a level. Weight in a distant band can pull a mark far out, and the centre too.", "The shares of the highest filled and the lowest empty state are means over any states that are degenerate with them. Those within 0.3 eV can differ, since a flatter band nearby can outweigh that state.", "The rest of the states lies in shells that aren't named, such as most elements' outer s, or in no orbital, as between the atoms. Most metals' empty p shells aren't projected on, so their neighbours' counts and shares take in part of that weight.", "The empty d shell of Ca is projected on for the shares, and not for the counts.", "The d shell of Ca is wide enough to take in part of the neighbours' states, so its weight in the filled states can be too high.", "These states are calculated without spin–orbit coupling, which would split Bi 6p, and could mix or swap the make-up of the band edges.", "The remaining notes are on the crystal's structure and ground state.", "The ground state's two gaps alone don't show whether spin–orbit coupling has inverted the bands.", "Without spin–orbit coupling, the gap in r²SCAN+rVV10 of a compound of Pb, Bi or Po can be far wider than the real one, as it is in PbTe and Bi₂Te₃.", "With spin–orbit coupling a gap in r²SCAN+rVV10 is usually too narrow, unless the bands are inverted, so it needn't be nearer the real one than the gap without."], "values": {"filled_shells": {"Bi 6s": {"electrons_per_atom": 1.8, "centre_eV": -10.74, "lower_mark_eV": -11.6, "upper_mark_eV": -8.8}, "Bi 6p": {"electrons_per_atom": 4.7, "centre_eV": -2.18, "lower_mark_eV": -4.0, "upper_mark_eV": -0.9}}, "shares_within_0.3_eV_of_the_valence_band_top_percent": {"Bi 6p": 85, "Ca 3d": 11, "the rest": 4}, "shares_within_0.3_eV_of_the_conduction_band_bottom_percent": {"Bi 6p": 49, "Ca 3d": 26, "Bi 6s": 5, "the rest": 19}, "shares_of_the_highest_filled_state_percent": {"Bi 6p": 88, "Ca 3d": 8, "the rest": 4}, "shares_of_the_lowest_empty_state_percent": {"Bi 6p": 35, "Ca 3d": 26, "Bi 6s": 12, "the rest": 28}}, "structure": {"cell": {"a": 16.977, "b": 4.728, "c": 12.895, "beta": 125.4}, "sites": [["Ca", "4i", 0.1077, 0, 0.4586], ["Ca", "4i", 0.2351, 0, 0.828], ["Mg", "4i", 0.0829, 0, 0.1588], ["Mg", "4i", 0.4508, 0, 0.1824], ["Bi", "4i", 0.132, 0, 0.9779], ["Bi", "4i", 0.3408, 0, 0.6773], ["Bi", "4i", 0.4033, 0, 0.3702]], "relaxed_in": "r²SCAN+rVV10", "starting_structure": "a calculated one from the Alexandria database"}, "ground_state": {"method": "r²SCAN+rVV10", "program": "our DFT code", "energy_above_hull_meV_per_atom": 25, "magnetic_order": "none"}, "run_times": {"this_property": ["Our DFT code, r²SCAN+rVV10 single point with density of states, 2 runs (14 atoms, 7×7×7 k-mesh, 13×13×13 k-mesh for the density of states): 2.4 to 2.9 min each on 16 vCPUs (AMD EPYC).", "Of these, the runs added for the analysis of the shells (methods run: r²SCAN+rVV10) used 38 vCPU-minutes.", "Of these, the runs added for the analysis of the band edges (methods run: r²SCAN+rVV10) used 46 vCPU-minutes.", "A calculation may also rest on runs that weren't added for it."]}}